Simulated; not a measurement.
{"formula": "CsNi(CN)2Br", "space_group": "I4/mmm", "property": "altermagnetism and spin splitting", "method": {"name": "r²SCAN", "program": "dft", "known_error": "Its classing of a given order agreed with a second analysis for all 137 antiferromagnets in our tests, so it is as sure as the calculated order and structure."}, "notes": ["The remaining notes are on the crystal's structure and ground state.", "r²SCAN can choose the wrong magnetic order, or give one to a crystal that really has none."], "caution": "The crystal's structure or ground state is in some doubt; see the notes after the results.", "values": {"is_altermagnet": false, "largest_spin_moment_within_a_sphere_μB": 1.6}, "structure": {"cell": {"a": 7.124, "c": 11.552}, "sites": [["Cs", "4d", 0, 0.5, 0.25], ["Ni", "2a", 0, 0, 0], ["Ni", "2b", 0, 0, 0.5], ["C", "8h", 0.1827, 0.1827, 0], ["N", "8h", 0.2981, 0.2981, 0], ["Br", "4e", 0, 0, 0.2734]], "relaxed_in": "r²SCAN", "starting_structure": "a calculated one from the Open Quantum Materials Database"}, "ground_state": {"method": "r²SCAN", "program": "dft", "energy_above_hull_meV_per_atom": 161, "magnetic_order": "antiferromagnetic"}, "notes_on_the_results": {"notes": ["In the calculated order, spins are opposed in half of the Ni2–Ni2 pairs at 7.12 Å and in half at 7.66 Å. An element's sites are numbered as they come in the structure. The real crystal's pattern can be another.", "It isn't an altermagnet, since a translation takes one spin's atoms to the other's, which makes the two spins' bands the same at every k-point. None of the orders that were searched is one.", "The remaining notes are on the crystal's structure and ground state.", "Without a U, the gap in r²SCAN of a compound with moments on an open d shell can be several times too narrow."]}}